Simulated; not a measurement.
{"material": "amorphous Nb₃₆Ti₃₆Ta₂₈ oxide", "nominal_atomic_percent": {"Nb": 10.84, "O": 69.88, "Ta": 8.43, "Ti": 10.84}, "how_its_cells_were_made": "The learned potential PET-MAD-S 1.6 cooled 6 melts of about 102 atoms (starting temperature 4000 to 4500 K) at 88 to 99 K/ps, with its pressure corrected to DFT's, to 45% of their starting temperature, and then to 300 K in a few ps. VASP, in r²SCAN+rVV10 without spin, then relaxed each glass's atoms and volume at 0 K. Springs kept the hot anions from pairing. So fast a quench leaves more disorder than a real glass has, and the composition may really crystallise or unmix.", "cell": "Number 5 of 6. One cell's values scatter about the glass's.", "atoms_in_the_cell": {"Nb": 11, "O": 72, "Ta": 9, "Ti": 11}, "structure": {"method": "A learned potential's quench, last relaxed in r²SCAN+rVV10 by our DFT code.", "cubic_cell_side_angstrom": 11.272, "positions_angstrom": {"Nb": [[3.89, 9.47, 1.85], [4.38, 1.29, 2.83], [5.05, 4.81, 7.06], [10.06, 3.07, 0.86], [10.12, 7.64, 2.56], [11.26, 4.67, 7.76], [4.14, 4.38, 2.47], [6.46, 10.59, 8.69], [10.0, 9.39, 7.85], [11.13, 10.08, 4.82], [2.84, 7.88, 9.92]], "O": [[10.77, 11.25, 8.99], [4.07, 5.46, 5.18], [4.14, 6.28, 2.69], [5.21, 10.73, 10.07], [9.77, 2.22, 10.48], [2.93, 11.22, 2.26], [10.12, 10.88, 6.31], [7.71, 7.08, 9.86], [0.32, 10.46, 2.81], [3.16, 4.84, 7.3], [7.46, 1.49, 5.09], [2.81, 8.23, 8.11], [3.32, 3.43, 10.3], [6.34, 8.87, 8.01], [9.08, 1.79, 7.47], [0.95, 6.09, 7.1], [6.72, 9.66, 5.51], [10.34, 2.38, 5.05], [10.38, 5.71, 9.09], [4.52, 3.07, 3.95], [6.97, 4.02, 10.57], [8.15, 6.53, 5.63], [8.29, 3.91, 4.29], [0.34, 4.22, 0.41], [11.0, 3.8, 2.71], [10.08, 7.55, 0.64], [6.04, 3.7, 5.91], [5.46, 8.53, 1.38], [1.39, 9.21, 9.99], [9.67, 4.49, 6.74], [5.89, 6.46, 7.23], [2.08, 6.22, 10.05], [3.65, 8.83, 3.52], [2.41, 7.31, 5.3], [4.46, 0.49, 4.55], [9.02, 9.2, 2.46], [1.37, 0.59, 0.21], [1.17, 3.66, 6.13], [7.2, 9.61, 10.91], [1.42, 1.77, 3.59], [9.63, 0.04, 4.01], [0.62, 6.81, 2.33], [5.34, 3.87, 8.61], [0.36, 8.96, 6.88], [9.11, 5.09, 0.22], [2.15, 4.55, 3.72], [10.71, 8.35, 4.35], [5.5, 1.84, 0.04], [8.04, 0.36, 1.31], [2.57, 4.91, 1.16], [5.66, 0.31, 7.34], [7.39, 0.87, 9.84], [10.31, 10.29, 0.46], [1.66, 10.26, 5.2], [5.12, 4.54, 0.71], [10.12, 8.39, 9.4], [4.75, 7.58, 10.17], [8.45, 10.6, 8.37], [0.89, 3.7, 9.08], [6.23, 4.44, 2.81], [8.36, 3.23, 1.65], [5.23, 11.01, 1.68], [11.23, 5.31, 4.72], [5.86, 7.45, 4.76], [2.9, 8.65, 0.55], [8.76, 8.43, 6.94], [10.63, 1.43, 1.71], [3.98, 9.48, 6.21], [3.46, 2.61, 1.82], [6.23, 1.73, 2.77], [7.07, 6.59, 1.01], [9.15, 6.23, 3.14]], "Ta": [[6.59, 3.0, 4.22], [9.33, 5.26, 4.99], [9.44, 6.68, 10.38], [6.93, 7.89, 6.34], [6.37, 7.93, 11.09], [0.36, 10.64, 10.56], [6.48, 0.23, 0.25], [2.15, 5.32, 5.7], [7.21, 4.69, 1.0]], "Ti": [[5.18, 3.4, 10.44], [9.5, 10.92, 2.12], [4.2, 7.15, 4.26], [2.24, 8.82, 6.38], [5.24, 10.67, 5.78], [0.51, 3.18, 4.34], [1.15, 0.66, 2.17], [1.89, 4.41, 10.54], [1.04, 5.09, 2.18], [9.16, 1.15, 5.62], [9.12, 1.08, 9.06]]}}, "density": {"method": "The volume that VASP's r²SCAN+rVV10 gave after the learned potential's quench.", "known_error": "It was 4% from the measured density (root mean square) in 45 oxide glasses and dense films.", "g_per_cm3": 5.02}, "thermal_conductivity": {"method": "Calculated by the harmonic theory of Allen and Feldman, in r²SCAN+rVV10 without spin, by our plane-wave PAW DFT code. That relaxed the cell's atoms again at its volume, to 0.003 eV/Å, and found its force constants by perturbation theory, at 500 eV and Γ. They were interpolated to 4×4×4 wavevectors, with the long-ranged forces of the Born charges. A mode's diffusivity sums its couplings to the others by the heat flux, and we gave that sum's delta function a Gaussian's standard deviation of 1.1 meV, which is four spacings of the lower half of the modes. The modes have Bose–Einstein statistics, and the structure is frozen at every temperature. Anharmonicity, the long free paths of sound waves, any electrons' heat and a film's interfaces are left out.", "known_error": "It usually reads low, and it failed its check on films. For about 55 bulk oxide glasses at room temperature, it gave a median 0.8 of the measured value, and 0.65 to 1.1 for eight in ten. About a quarter of those were measured as diffusivities, which we multiplied by our own heat capacities. For 19 oxide and nitride films the median was 0.8 too, but that range was 0.5 to 1.6, and it predicted the changes between one laboratory's films no better than assuming none. In–Zn and In–Ga–Zn oxides read 0.45 to 0.75, and no oxide of Hf or Zr could be checked. Other temperatures are nearly unchecked, and the cold values can be much lower still, as Si₃N₄'s was at 100 K.", "at_300_k_w_per_m_k": 0.784, "along_x_y_and_z_at_300_k_w_per_m_k": [0.782, 0.71, 0.86], "by_temperature_w_per_m_k": {"100 K": 0.399, "150 K": 0.548, "200 K": 0.653, "250 K": 0.729, "300 K": 0.784, "400 K": 0.856, "500 K": 0.897, "600 K": 0.923}}, "dielectric_response": {"method": "Perturbation theory in r²SCAN+rVV10 by our DFT code, on a shifted 2×2×2 mesh, with the ions' part from the harmonic modes at Γ. One soft mode can dominate that part in a cell.", "known_error": "These weren't themselves checked against measurements. In 356 oxide cells both constants were a median 2% above those of a method in VASP, whose static constant erred by about 25% against measured oxides. That one was 1.6 to 1.8 times too high for five of nine films with much La or Zr, and only 0.4 to 0.6 of the four highest measured constants, those of Nb₂O₅, SrTa₂O₆, LaLuO₃ and a bismuth borate.", "electronic_dielectric_constant": 4.58, "static_dielectric_constant": 23.1, "mean_born_charges_e": {"Nb": 6.04, "O": -2.53, "Ta": 6.35, "Ti": 5.31}}, "run_times": ["r²SCAN+rVV10 relaxation, perturbation theory with a field and Allen–Feldman sums in our DFT code (103 atoms): 604 s on 16 vCPUs (AMD EPYC)."]}